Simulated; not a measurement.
{"formula": "La2NiAl4Ge2", "space_group": "I4/mmm", "property": "relaxed structure and formation energy", "method": {"name": "r²SCAN", "program": "dft", "known_error": "On alloys and other crystals with few anions or none in our tests, it missed measured formation enthalpies by 0.05 eV per atom and volumes by 1.5% on average. Its competing phases and elements may have used any of our builds. Put on one zero, their energies agreed within 0.13 meV per atom in nine of ten, but about one magnetic run in fifty ended in another state."}, "notes": ["A learned potential took the relaxation's first steps, and DFT finished it. No distortion of lower symmetry was looked for, except any that an order of spins or orbitals brings, so the crystal may be unstable against one.", "The hull is built from a list of measured and predicted phases of these elements, in the same method. Most of those were relaxed by a learned potential and then loosely by DFT, which in a few left the potential's cell as it was.", "In our tests the cohesive energies of 22 transition metals missed by 0.4 eV per atom on average, and a compound carries its elements' errors in proportion.", "The states at the Fermi level are averaged over about 0.1 eV.", "The formation energy is relative to double hcp La, ferromagnetic fcc Ni, fcc Al and diamond Ge.", "Our list of phases has no other structure of this formula, so none was compared.", "r²SCAN can give a metal moments that are too large, or that the real one lacks, and can choose the wrong order."], "values": {"formation_energy_eV_per_atom": -0.669, "energy_above_hull_meV_per_atom": 46, "cohesive_energy_eV_per_atom": 4.52, "band_gap_eV": 0.0, "states_at_fermi_level_per_eV_per_atom": 0.43, "unenhanced_sommerfeld_coefficient_mJ_per_K2_per_mol_of_atoms": 1.03, "density_g_per_cm3": 5.41, "volume_Å3_per_atom": 20.1, "magnetic_order": "ferromagnetic", "kind_of_order_is_decided_in_this_method": true, "net_moment_μB_per_formula_unit": 1.02, "dimensions_of_bonding": 3, "is_polar": false, "nearest_neighbours_Å": {"Ni–Al": 2.48, "Al–Ge": 2.74, "La–Ge": 3.08}, "neighbours": {"La": "5 Ge (4 at 3.08 and 1 at 3.31 Å), 4 Al at 3.25 Å, 1 Ni at 3.75 Å and 4 La at 3.95 Å", "Ni": "8 Al at 2.48 Å [cube]", "Al": "2 Ni at 2.48 Å, 5 Al (1 at 2.58 and 4 at 3.00 Å), 2 Ge at 2.74 Å and 2 La at 3.25 Å", "Ge": "4 Al at 2.74 Å and 5 La (4 at 3.08 and 1 at 3.31 Å)"}, "lowest_mixture_of_other_formulas": [{"formula": "LaAlGe", "space_group": "I4_1md", "share_of_atoms": 0.667, "formation_energy_eV_per_atom": -0.803, "structure_is_from": "the Materials Project"}, {"formula": "Ni2Al3", "space_group": "P-3m1", "share_of_atoms": 0.185, "formation_energy_eV_per_atom": -0.64, "structure_is_from": "the Materials Project"}, {"formula": "NiAl3", "space_group": "Pnma", "share_of_atoms": 0.148, "formation_energy_eV_per_atom": -0.412, "structure_is_from": "the Materials Project"}], "energy_above_that_mixture_meV_per_atom": 46}, "structure": {"cell": {"a": 4.236, "c": 20.161}, "sites": [["La", "4e", 0, 0, 0.1861], ["Ni", "2a", 0, 0, 0], ["Al", "8g", 0, 0.5, 0.0639], ["Ge", "4e", 0, 0, 0.3503]], "relaxed_in": "r²SCAN", "before_relaxation": {"source": "a guess, made by putting other elements into another crystal's structure, and relaxing or resizing it with learned potentials", "space_group": "I4/mmm", "cell": {"a": 4.261, "c": 19.904}, "sites": [["La", "4e", 0, 0, 0.1844], ["Ni", "2a", 0, 0, 0], ["Al", "8g", 0, 0.5, 0.0643], ["Ge", "4e", 0, 0, 0.3484]]}}, "notes_on_the_results": {"notes": ["The relaxed crystal is itself among the listed phases, one built by analogy with a form of Tb₂NiAl₄Ge₂."]}, "run_times": {"relaxation_and_ground_state": ["The learned potential PET-OMat, first guess at the structure, which DFT may not use (9 atoms): 9 s on 4 vCPUs (Intel Xeon).", "r²SCAN single point, 10 runs: from 7 s (9 atoms, 243 k-points, light settings) to 37 s (9 atoms, 64 k-points, spin-polarised) on 4 vCPUs (Intel Xeon), summing to 3.2 min.", "r²SCAN single point, 7 runs (spin-polarised): from 8 s (9 atoms, 576 k-points) to 36 s (18 atoms, 288 k-points) on 16 vCPUs, summing to 2.1 min.", "r²SCAN relaxation (9 atoms, 243 k-points, 5 steps): 28 s on 4 vCPUs (Intel Xeon).", "r²SCAN relaxation (9 atoms, 243 k-points, spin-polarised, 8 steps): 18 s on 16 vCPUs (Intel Xeon).", "r²SCAN single point with band energies (9 atoms, 576 k-points, bands at 119 k-points, spin-polarised): 10 s on 16 vCPUs (AMD EPYC).", "Together these used 57 vCPU-minutes."]}}